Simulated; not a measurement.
{"material": "amorphous Al₀.₈Nd₀.₂O₁.₅ on 4H-SiC", "family": "amorphous insulators on GaN and silicon carbide", "design": {"channel": "4H-SiC", "host": "Al", "guest": "Nd", "share": 0.2, "nitrogen": 0}, "what": "one periodic stack of amorphous Al₀.₈Nd₀.₂O₁.₅ and 4H-SiC(0001), with two interfaces", "formula": "Al35Nd9C120H24O78Si120", "method": "Quenched from the melt with the learned potential PET-MAD, and partly relaxed in r²SCAN (our DFT code) with the channel's inner planes held. The barriers use this stack's line-up, HSE06 edges for the channel, and dielectric-dependent PBE0 edges for the vibrating glass. The channel is two mirrored halves, whose backs are capped with hydrogen and face each other across a gap.", "check_against_measurements": {"summary": "Barriers for holes were compared with 18 photoemission values from three groups, mostly of simple oxides on GaN. A change of insulator within one group's values was 0.63 eV off, against 1.03 eV for predicting no change, but among the metal oxides alone it was hardly better than predicting no change. Barriers for electrons failed the same check (1.6 eV off, no better than no change), and oxynitrides, the interface's own dipole and the other properties are unchecked.", "properties": {"barrier for holes": {"bar": "missed, with an error in a change of 0.63 eV, where 0.5 was allowed and predicting no change gives 1.03", "least_change_taken_as_resolved": "0.65 eV"}}, "failed": {"barrier for electrons": "an error in a change of 1.63 eV, against a bar of 0.50 and 1.60 for predicting no change"}}, "known_limit": "Against 12 measured cases on GaN and SiC, ten of this method's conduction edges were within about 0.8 eV, as often high as low. MgO's was about 3 eV too low, and that of an oxide of Al and Ti 1.5 eV too high. So a change in the barrier for electrons between insulators was no better than predicting none. Where our DFT code holds a lanthanide's 4f shell in the core, it uses pslibrary's PAW files with an added f projector. That projector was set by agreement with VASP, so a repeat in VASP isn't wholly independent.", "caveats": ["The learned potential treated Nd as La. DFT has Nd with its 4f shell in the core, so the edges leave out any 4f levels.", "By our own rule, a cell is partly crystallised if its cations' strongest Bragg peak is over half a perfect crystal's. Glassy ones have 0.15 to 0.4 of it, and some lie between.", "The hybrid's gaps of these glasses can miss those of real films by about 2 eV either way. Silica's is 9.9 eV against a measured 8.9 (Afanas'ev and Stesmans, 2000), and MgO's barriers on GaN are 2.3 eV for holes and 0.1 for electrons, against a measured 1.2 and 2.8 (Supardan and colleagues, 2019)."], "against_photoemission": "This very pair wasn't compared. In the check's Al₂O₃ on 4H-SiC, the insulator's conduction edge over the channel's valence edge is 0.82 eV below one group's measured value, and the barrier for holes is 0.71 eV above one group's measured value. This design may miss by another amount.", "quench_ps": 13.8, "partly_crystallised": false, "strongest_bragg_peak_of_the_cations": 0.245, "barriers_ev": {"electrons": 0.732, "holes": 2.851}, "r2scan_gap_at_one_k_point_ev": 2.53, "largest_force_left_ev_angstrom": 0.045, "structure_from_learned_potential": {"lattice_angstrom": [[9.228, 5.328, 0.0], [-9.228, 5.328, 0.0], [0.0, 0.0, 45.976]], "sites_fractional": [["Si", 0.9995, 0.5036, 0.5946], ["Si", 0.1724, 0.8405, 0.5951], ["Si", 0.0028, 0.0041, 0.5974], ["Si", 0.1716, 0.3363, 0.5975], ["Si", 0.3306, 0.6634, 0.5951], ["Si", 0.3376, 0.1716, 0.5979], ["Si", 0.5077, 0.5091, 0.5956], ["Si", 0.6698, 0.8356, 0.5971], ["Si", 0.5004, 0.9987, 0.5968], ["Si", 0.6705, 0.3354, 0.5967], ["Si", 0.8405, 0.6705, 0.5943], ["Si", 0.8355, 0.1708, 0.5977], ["C", 0.1683, 0.6691, 0.5817], ["C", 0.3385, 0.0063, 0.5826], ["C", 0.1695, 0.1697, 0.5834], ["C", 0.3364, 0.5012, 0.5821], ["C", 0.5007, 0.8309, 0.5832], ["C", 0.5041, 0.3385, 0.5836], ["C", 0.6736, 0.6731, 0.5823], ["C", 0.8343, 0.0028, 0.5836], ["C", 0.6676, 0.1671, 0.5832], ["C", 0.8344, 0.5015, 0.5812], ["C", 0.0045, 0.8389, 0.5822], ["C", 0.0035, 0.3366, 0.5836], ["Si", 0.167, 0.667, 0.5409], ["Si", 0.3345, 0.0017, 0.5416], ["Si", 0.1671, 0.1671, 0.542], ["Si", 0.3335, 0.4998, 0.5412], ["Si", 0.5003, 0.8328, 0.5416], ["Si", 0.5004, 0.3339, 0.5419], ["Si", 0.6677, 0.668, 0.5411], ["Si", 0.8332, 0.0004, 0.542], ["Si", 0.6667, 0.1666, 0.5419], ["Si", 0.8332, 0.4999, 0.5408], ["Si", 0.0009, 0.8347, 0.5413], ["Si", 0.0006, 0.3335, 0.5418], ["C", 0.1667, 0.5, 0.5277], ["C", 0.3333, 0.8333, 0.5277], ["C", 0.1667, 1.0, 0.5277], ["C", 0.3333, 0.3333, 0.5277], ["C", 0.5, 0.6667, 0.5277], ["C", 0.5, 0.1667, 0.5277], ["C", 0.6667, 0.5, 0.5277], ["C", 0.8333, 0.8333, 0.5277], ["C", 0.6667, 1.0, 0.5277], ["C", 0.8333, 0.3333, 0.5277], ["C", 0.0, 0.6667, 0.5277], ["C", 0.0, 0.1667, 0.5277], ["Si", 0.1667, 0.5, 0.4865], ["Si", 0.3333, 0.8333, 0.4865], ["Si", 0.1667, 1.0, 0.4865], ["Si", 0.3333, 0.3333, 0.4865], ["Si", 0.5, 0.6667, 0.4865], ["Si", 0.5, 0.1667, 0.4865], ["Si", 0.6667, 0.5, 0.4865], ["Si", 0.8333, 0.8333, 0.4865], ["Si", 0.6667, 1.0, 0.4865], ["Si", 0.8333, 0.3333, 0.4865], ["Si", 0.0, 0.6667, 0.4865], ["Si", 0.0, 0.1667, 0.4865], ["C", 0.1667, 0.6667, 0.4728], ["C", 0.3333, 0.0, 0.4728], ["C", 0.1667, 0.1667, 0.4728], ["C", 0.3333, 0.5, 0.4728], ["C", 0.5, 0.8333, 0.4728], ["C", 0.5, 0.3333, 0.4728], ["C", 0.6667, 0.6667, 0.4728], ["C", 0.8333, 0.0, 0.4728], ["C", 0.6667, 0.1667, 0.4728], ["C", 0.8333, 0.5, 0.4728], ["C", 0.0, 0.8333, 0.4728], ["C", 0.0, 0.3333, 0.4728], ["Si", 0.1667, 0.6667, 0.4317], ["Si", 0.3333, 0.0, 0.4317], ["Si", 0.1667, 0.1667, 0.4317], ["Si", 0.3333, 0.5, 0.4317], ["Si", 0.5, 0.8333, 0.4317], ["Si", 0.5, 0.3333, 0.4317], ["Si", 0.6667, 0.6667, 0.4317], ["Si", 0.8333, 0.0, 0.4317], ["Si", 0.6667, 0.1667, 0.4317], ["Si", 0.8333, 0.5, 0.4317], ["Si", 0.0, 0.8333, 0.4317], ["Si", 0.0, 0.3333, 0.4317], ["C", 1.0, 0.5, 0.4182], ["C", 0.1667, 0.8333, 0.4182], ["C", 0.0, 0.0, 0.4182], ["C", 0.1667, 0.3333, 0.4182], ["C", 0.3333, 0.6667, 0.4182], ["C", 0.3333, 0.1667, 0.4182], ["C", 0.5, 0.5, 0.4182], ["C", 0.6667, 0.8333, 0.4182], ["C", 0.5, 1.0, 0.4182], ["C", 0.6667, 0.3333, 0.4182], ["C", 0.8333, 0.6667, 0.4182], ["C", 0.8333, 0.1667, 0.4182], ["Si", 1.0, 0.5, 0.377], ["Si", 0.1667, 0.8333, 0.377], ["Si", 0.0, 0.0, 0.377], ["Si", 0.1667, 0.3333, 0.377], ["Si", 0.3333, 0.6667, 0.377], ["Si", 0.3333, 0.1667, 0.377], ["Si", 0.5, 0.5, 0.377], ["Si", 0.6667, 0.8333, 0.377], ["Si", 0.5, 1.0, 0.377], ["Si", 0.6667, 0.3333, 0.377], ["Si", 0.8333, 0.6667, 0.377], ["Si", 0.8333, 0.1667, 0.377], ["C", 0.1667, 0.6667, 0.3633], ["C", 0.3333, 0.0, 0.3633], ["C", 0.1667, 0.1667, 0.3633], ["C", 0.3333, 0.5, 0.3633], ["C", 0.5, 0.8333, 0.3633], ["C", 0.5, 0.3333, 0.3633], ["C", 0.6667, 0.6667, 0.3633], ["C", 0.8333, 0.0, 0.3633], ["C", 0.6667, 0.1667, 0.3633], ["C", 0.8333, 0.5, 0.3633], ["C", 0.0, 0.8333, 0.3633], ["C", 0.0, 0.3333, 0.3633], ["H", 0.1667, 0.6667, 0.34], ["H", 0.3333, 0.0, 0.34], ["H", 0.1667, 0.1667, 0.34], ["H", 0.3333, 0.5, 0.34], ["H", 0.5, 0.8333, 0.34], ["H", 0.5, 0.3333, 0.34], ["H", 0.6667, 0.6667, 0.34], ["H", 0.8333, 0.0, 0.34], ["H", 0.6667, 0.1667, 0.34], ["H", 0.8333, 0.5, 0.34], ["H", 0.0, 0.8333, 0.34], ["H", 0.0, 0.3333, 0.34], ["Si", 0.9943, 0.4973, 0.0005], ["Si", 0.1641, 0.8304, 0.9988], ["Si", 0.9986, 0.9982, 0.0011], ["Si", 0.166, 0.3343, 0.999], ["Si", 0.3258, 0.6659, 0.0002], ["Si", 0.3296, 0.1671, 0.0009], ["Si", 0.4993, 0.5044, 0.0013], ["Si", 0.6671, 0.8333, 0.9974], ["Si", 0.5017, 0.0047, 0.9996], ["Si", 0.6611, 0.3325, 0.0019], ["Si", 0.8325, 0.6629, 0.0004], ["Si", 0.8318, 0.1689, 0.9996], ["C", 0.1609, 0.665, 0.0143], ["C", 0.3312, 0.9999, 0.0124], ["C", 0.1647, 0.1671, 0.014], ["C", 0.3304, 0.5012, 0.0135], ["C", 0.4988, 0.8339, 0.012], ["C", 0.4958, 0.333, 0.0144], ["C", 0.668, 0.6695, 0.0135], ["C", 0.8314, 0.0002, 0.0126], ["C", 0.6655, 0.1684, 0.0144], ["C", 0.8288, 0.4961, 0.0144], ["C", 0.9988, 0.8317, 0.0136], ["C", 0.9999, 0.3335, 0.0131], ["Si", 0.1656, 0.6664, 0.0549], ["Si", 0.3328, 0.9997, 0.0544], ["Si", 0.1664, 0.167, 0.055], ["Si", 0.3324, 0.5002, 0.0547], ["Si", 0.5002, 0.8335, 0.054], ["Si", 0.4992, 0.333, 0.0553], ["Si", 0.6672, 0.6679, 0.0546], ["Si", 0.8325, 0.9997, 0.0543], ["Si", 0.6666, 0.1669, 0.0551], ["Si", 0.8327, 0.4993, 0.0553], ["Si", 0.9999, 0.8329, 0.0547], ["Si", 0.0004, 0.3335, 0.0545], ["C", 0.1667, 0.5, 0.0683], ["C", 0.3333, 0.8333, 0.0683], ["C", 0.1667, 1.0, 0.0683], ["C", 0.3333, 0.3333, 0.0683], ["C", 0.5, 0.6667, 0.0683], ["C", 0.5, 0.1667, 0.0683], ["C", 0.6667, 0.5, 0.0683], ["C", 0.8333, 0.8333, 0.0683], ["C", 0.6667, 1.0, 0.0683], ["C", 0.8333, 0.3333, 0.0683], ["C", 0.0, 0.6667, 0.0683], ["C", 0.0, 0.1667, 0.0683], ["Si", 0.1667, 0.5, 0.1095], ["Si", 0.3333, 0.8333, 0.1095], ["Si", 0.1667, 1.0, 0.1095], ["Si", 0.3333, 0.3333, 0.1095], ["Si", 0.5, 0.6667, 0.1095], ["Si", 0.5, 0.1667, 0.1095], ["Si", 0.6667, 0.5, 0.1095], ["Si", 0.8333, 0.8333, 0.1095], ["Si", 0.6667, 1.0, 0.1095], ["Si", 0.8333, 0.3333, 0.1095], ["Si", 0.0, 0.6667, 0.1095], ["Si", 0.0, 0.1667, 0.1095], ["C", 0.1667, 0.6667, 0.1232], ["C", 0.3333, 0.0, 0.1232], ["C", 0.1667, 0.1667, 0.1232], ["C", 0.3333, 0.5, 0.1232], ["C", 0.5, 0.8333, 0.1232], ["C", 0.5, 0.3333, 0.1232], ["C", 0.6667, 0.6667, 0.1232], ["C", 0.8333, 0.0, 0.1232], ["C", 0.6667, 0.1667, 0.1232], ["C", 0.8333, 0.5, 0.1232], ["C", 0.0, 0.8333, 0.1232], ["C", 0.0, 0.3333, 0.1232], ["Si", 0.1667, 0.6667, 0.1643], ["Si", 0.3333, 0.0, 0.1643], ["Si", 0.1667, 0.1667, 0.1643], ["Si", 0.3333, 0.5, 0.1643], ["Si", 0.5, 0.8333, 0.1643], ["Si", 0.5, 0.3333, 0.1643], ["Si", 0.6667, 0.6667, 0.1643], ["Si", 0.8333, 0.0, 0.1643], ["Si", 0.6667, 0.1667, 0.1643], ["Si", 0.8333, 0.5, 0.1643], ["Si", 0.0, 0.8333, 0.1643], ["Si", 0.0, 0.3333, 0.1643], ["C", 1.0, 0.5, 0.1779], ["C", 0.1667, 0.8333, 0.1779], ["C", 0.0, 0.0, 0.1779], ["C", 0.1667, 0.3333, 0.1779], ["C", 0.3333, 0.6667, 0.1779], ["C", 0.3333, 0.1667, 0.1779], ["C", 0.5, 0.5, 0.1779], ["C", 0.6667, 0.8333, 0.1779], ["C", 0.5, 1.0, 0.1779], ["C", 0.6667, 0.3333, 0.1779], ["C", 0.8333, 0.6667, 0.1779], ["C", 0.8333, 0.1667, 0.1779], ["Si", 1.0, 0.5, 0.2191], ["Si", 0.1667, 0.8333, 0.2191], ["Si", 0.0, 0.0, 0.2191], ["Si", 0.1667, 0.3333, 0.2191], ["Si", 0.3333, 0.6667, 0.2191], ["Si", 0.3333, 0.1667, 0.2191], ["Si", 0.5, 0.5, 0.2191], ["Si", 0.6667, 0.8333, 0.2191], ["Si", 0.5, 1.0, 0.2191], ["Si", 0.6667, 0.3333, 0.2191], ["Si", 0.8333, 0.6667, 0.2191], ["Si", 0.8333, 0.1667, 0.2191], ["C", 0.1667, 0.6667, 0.2328], ["C", 0.3333, 0.0, 0.2328], ["C", 0.1667, 0.1667, 0.2328], ["C", 0.3333, 0.5, 0.2328], ["C", 0.5, 0.8333, 0.2328], ["C", 0.5, 0.3333, 0.2328], ["C", 0.6667, 0.6667, 0.2328], ["C", 0.8333, 0.0, 0.2328], ["C", 0.6667, 0.1667, 0.2328], ["C", 0.8333, 0.5, 0.2328], ["C", 0.0, 0.8333, 0.2328], ["C", 0.0, 0.3333, 0.2328], ["H", 0.1667, 0.6667, 0.256], ["H", 0.3333, 0.0, 0.256], ["H", 0.1667, 0.1667, 0.256], ["H", 0.3333, 0.5, 0.256], ["H", 0.5, 0.8333, 0.256], ["H", 0.5, 0.3333, 0.256], ["H", 0.6667, 0.6667, 0.256], ["H", 0.8333, 0.0, 0.256], ["H", 0.6667, 0.1667, 0.256], ["H", 0.8333, 0.5, 0.256], ["H", 0.0, 0.8333, 0.256], ["H", 0.0, 0.3333, 0.256], ["O", 0.8415, 0.1769, 0.6328], ["Nd", 0.1494, 0.2706, 0.7831], ["O", 0.8855, 0.3902, 0.6812], ["Al", 0.5638, 0.8999, 0.656], ["O", 0.0362, 0.4162, 0.8783], ["O", 0.9851, 0.5026, 0.9645], ["Nd", 0.7707, 0.9372, 0.7231], ["Al", 0.5781, 0.527, 0.8976], ["O", 0.7125, 0.5424, 0.6732], ["Al", 0.5552, 0.4359, 0.6946], ["Nd", 0.5936, 0.0013, 0.8329], ["O", 0.6723, 0.8309, 0.9616], ["Al", 0.4741, 0.6987, 0.8661], ["Al", 0.779, 0.6042, 0.7414], ["O", 0.301, 0.6629, 0.965], ["O", 0.3336, 0.6055, 0.7811], ["O", 0.563, 0.1718, 0.7897], ["Al", 0.8281, 0.5055, 0.9379], ["Nd", 0.1993, 0.9943, 0.7327], ["Al", 0.1763, 0.5896, 0.7667], ["O", 0.3448, 0.1783, 0.633], ["O", 0.514, 0.797, 0.7369], ["O", 0.4113, 0.8227, 0.873], ["Al", 0.4892, 0.3481, 0.9496], ["O", 0.2452, 0.9806, 0.8726], ["Al", 0.2191, 0.8672, 0.7942], ["O", 0.7253, 0.5704, 0.9183], ["O", 0.3332, 0.9225, 0.7638], ["O", 0.6676, 0.8285, 0.6349], ["Nd", 0.2363, 0.4031, 0.9008], ["O", 0.3253, 0.2797, 0.8639], ["Al", 0.6646, 0.558, 0.7999], ["O", 0.0586, 0.2491, 0.8304], ["Al", 0.9928, 0.024, 0.6693], ["O", 0.8407, 0.6481, 0.9655], ["O", 0.841, 0.6645, 0.6303], ["O", 0.8938, 0.9147, 0.8196], ["O", 0.3197, 0.2044, 0.7616], ["O", 0.8215, 0.1799, 0.9648], ["O", 0.3109, 0.1233, 0.8207], ["O", 0.7616, 0.3311, 0.9179], ["O", 0.4542, 0.7536, 0.6793], ["O", 0.1663, 0.0834, 0.6859], ["O", 0.4899, 0.4044, 0.8088], ["O", 0.3423, 0.5307, 0.8527], ["Nd", 0.8625, 0.8187, 0.9278], ["Al", 0.9246, 0.9026, 0.7818], ["Al", 0.4274, 0.2233, 0.7924], ["O", 0.8987, 0.5399, 0.731], ["Nd", 0.8127, 0.3379, 0.7672], ["O", 0.5003, 0.4972, 0.9664], ["Al", 0.265, 0.8391, 0.8584], ["O", 0.6447, 0.3298, 0.9642], ["Al", 0.3509, 0.4982, 0.6488], ["O", 0.3281, 0.1856, 0.9637], ["O", 0.9965, 0.5261, 0.6307], ["O", 0.9911, 0.6316, 0.9184], ["O", 0.8411, 0.8495, 0.6809], ["O", 0.3856, 0.4011, 0.6777], ["O", 0.3028, 0.6385, 0.6322], ["O", 0.6921, 0.347, 0.6317], ["Al", 0.1369, 0.6542, 0.946], ["Al", 0.1513, 0.1589, 0.9482], ["O", 0.6105, 0.5354, 0.7257], ["O", 0.9999, 0.0042, 0.6324], ["Al", 0.8263, 0.4883, 0.6521], ["O", 0.9305, 0.1304, 0.6879], ["O", 0.1973, 0.6332, 0.7281], ["O", 0.5154, 0.5438, 0.631], ["O", 0.0509, 0.4019, 0.7649], ["Al", 0.068, 0.5846, 0.8895], ["O", 0.5884, 0.928, 0.7853], ["Al", 0.8415, 0.2088, 0.6695], ["O", 0.6564, 0.0633, 0.6799], ["Al", 0.5119, 0.739, 0.7739], ["O", 0.0986, 0.6698, 0.7923], ["O", 0.7964, 0.1769, 0.8612], ["O", 0.1669, 0.319, 0.9632], ["Nd", 0.4788, 0.8264, 0.9295], ["O", 0.3305, 0.8823, 0.8233], ["O", 0.2211, 0.6343, 0.9129], ["Al", 0.9556, 0.319, 0.8459], ["O", 0.5213, 0.0287, 0.9643], ["O", 0.099, 0.9225, 0.7825], ["O", 0.3762, 0.9416, 0.7071], ["O", 0.1088, 0.1484, 0.9116], ["O", 0.0147, 0.0025, 0.9653], ["Al", 0.3779, 0.1474, 0.8572], ["O", 0.6024, 0.547, 0.8597], ["Al", 0.6816, 0.1762, 0.9447], ["Al", 0.7406, 0.7106, 0.6548], ["O", 0.086, 0.6798, 0.8563], ["O", 0.6385, 0.6969, 0.7883], ["O", 0.4977, 0.9754, 0.6316], ["O", 0.8733, 0.8388, 0.8773], ["O", 0.1065, 0.6771, 0.6799], ["O", 0.6337, 0.1302, 0.7357], ["O", 0.1636, 0.8161, 0.9634], ["Al", 0.5399, 0.1033, 0.7016], ["O", 0.949, 0.0632, 0.7633], ["O", 0.7353, 0.4963, 0.7739], ["O", 0.906, 0.4156, 0.8215], ["O", 0.6308, 0.062, 0.9131], ["O", 0.5088, 0.6508, 0.9019], ["Al", 0.4316, 0.4355, 0.8431], ["O", 0.5516, 0.1827, 0.8645], ["O", 0.1951, 0.3529, 0.633], ["O", 0.6294, 0.8061, 0.8462], ["O", 0.8228, 0.6404, 0.8242], ["O", 0.4462, 0.3649, 0.9143], ["O", 0.8633, 0.7934, 0.7484], ["Al", 0.0225, 0.5478, 0.7057], ["Al", 0.5219, 0.0225, 0.765], ["Al", 0.3292, 0.2104, 0.6689], ["O", 0.1807, 0.8341, 0.63], ["Al", 0.9712, 0.602, 0.823], ["O", 0.4866, 0.2365, 0.6924], ["Al", 0.6932, 0.2061, 0.8877], ["Al", 0.7759, 0.7674, 0.8441], ["Nd", 0.0634, 0.0554, 0.8575], ["Al", 0.373, 0.7717, 0.7118], ["Al", 0.1612, 0.6791, 0.6452]]}, "structure_after_r2scan": {"lattice_angstrom": [[9.228, 5.328, 0.0], [-9.228, 5.328, 0.0], [0.0, 0.0, 45.976]], "sites_fractional": [["Si", 0.9992, 0.5018, 0.5948], ["Si", 0.1706, 0.837, 0.5961], ["Si", 0.0028, 0.0025, 0.5972], ["Si", 0.1755, 0.3382, 0.5985], ["Si", 0.3326, 0.6635, 0.5942], ["Si", 0.3364, 0.1686, 0.598], ["Si", 0.5088, 0.5081, 0.5961], ["Si", 0.67, 0.8347, 0.5962], ["Si", 0.5, 0.9953, 0.5971], ["Si", 0.6696, 0.3314, 0.5964], ["Si", 0.8393, 0.6672, 0.5942], ["Si", 0.8358, 0.1681, 0.5976], ["C", 0.1679, 0.6676, 0.5818], ["C", 0.3372, 0.0029, 0.5832], ["C", 0.1698, 0.1694, 0.5838], ["C", 0.3387, 0.501, 0.5822], ["C", 0.5014, 0.8305, 0.5824], ["C", 0.5035, 0.3366, 0.584], ["C", 0.6733, 0.6709, 0.5821], ["C", 0.8353, 0.0017, 0.5832], ["C", 0.6671, 0.1639, 0.5831], ["C", 0.834, 0.4989, 0.5812], ["C", 0.0039, 0.8364, 0.5826], ["C", 0.0047, 0.3356, 0.5842], ["Si", 0.1667, 0.6668, 0.541], ["Si", 0.3341, 0.0009, 0.5419], ["Si", 0.1672, 0.1673, 0.5422], ["Si", 0.3341, 0.4995, 0.5413], ["Si", 0.5005, 0.8329, 0.5413], ["Si", 0.5003, 0.3338, 0.5421], ["Si", 0.6676, 0.6676, 0.5411], ["Si", 0.8334, 0.0002, 0.5418], ["Si", 0.6664, 0.1658, 0.5419], ["Si", 0.8332, 0.4994, 0.5408], ["Si", 0.001, 0.8343, 0.5415], ["Si", 0.001, 0.3334, 0.5421], ["C", 0.1667, 0.5, 0.5277], ["C", 0.3333, 0.8333, 0.5277], ["C", 0.1667, 1.0, 0.5277], ["C", 0.3333, 0.3333, 0.5277], ["C", 0.5, 0.6667, 0.5277], ["C", 0.5, 0.1667, 0.5277], ["C", 0.6667, 0.5, 0.5277], ["C", 0.8333, 0.8333, 0.5277], ["C", 0.6667, 1.0, 0.5277], ["C", 0.8333, 0.3333, 0.5277], ["C", 0.0, 0.6667, 0.5277], ["C", 0.0, 0.1667, 0.5277], ["Si", 0.1667, 0.5, 0.4865], ["Si", 0.3333, 0.8333, 0.4865], ["Si", 0.1667, 1.0, 0.4865], ["Si", 0.3333, 0.3333, 0.4865], ["Si", 0.5, 0.6667, 0.4865], ["Si", 0.5, 0.1667, 0.4865], ["Si", 0.6667, 0.5, 0.4865], ["Si", 0.8333, 0.8333, 0.4865], ["Si", 0.6667, 1.0, 0.4865], ["Si", 0.8333, 0.3333, 0.4865], ["Si", 0.0, 0.6667, 0.4865], ["Si", 0.0, 0.1667, 0.4865], ["C", 0.1667, 0.6667, 0.4728], ["C", 0.3333, 0.0, 0.4728], ["C", 0.1667, 0.1667, 0.4728], ["C", 0.3333, 0.5, 0.4728], ["C", 0.5, 0.8333, 0.4728], ["C", 0.5, 0.3333, 0.4728], ["C", 0.6667, 0.6667, 0.4728], ["C", 0.8333, 0.0, 0.4728], ["C", 0.6667, 0.1667, 0.4728], ["C", 0.8333, 0.5, 0.4728], ["C", 0.0, 0.8333, 0.4728], ["C", 0.0, 0.3333, 0.4728], ["Si", 0.1667, 0.6667, 0.4317], ["Si", 0.3333, 0.0, 0.4317], ["Si", 0.1667, 0.1667, 0.4317], ["Si", 0.3333, 0.5, 0.4317], ["Si", 0.5, 0.8333, 0.4317], ["Si", 0.5, 0.3333, 0.4317], ["Si", 0.6667, 0.6667, 0.4317], ["Si", 0.8333, 0.0, 0.4317], ["Si", 0.6667, 0.1667, 0.4317], ["Si", 0.8333, 0.5, 0.4317], ["Si", 0.0, 0.8333, 0.4317], ["Si", 0.0, 0.3333, 0.4317], ["C", 1.0, 0.5, 0.4182], ["C", 0.1667, 0.8333, 0.4182], ["C", 0.0, 0.0, 0.4182], ["C", 0.1667, 0.3333, 0.4182], ["C", 0.3333, 0.6667, 0.4182], ["C", 0.3333, 0.1667, 0.4182], ["C", 0.5, 0.5, 0.4182], ["C", 0.6667, 0.8333, 0.4182], ["C", 0.5, 1.0, 0.4182], ["C", 0.6667, 0.3333, 0.4182], ["C", 0.8333, 0.6667, 0.4182], ["C", 0.8333, 0.1667, 0.4182], ["Si", 1.0, 0.5, 0.377], ["Si", 0.1667, 0.8333, 0.377], ["Si", 0.0, 0.0, 0.377], ["Si", 0.1667, 0.3333, 0.377], ["Si", 0.3333, 0.6667, 0.377], ["Si", 0.3333, 0.1667, 0.377], ["Si", 0.5, 0.5, 0.377], ["Si", 0.6667, 0.8333, 0.377], ["Si", 0.5, 1.0, 0.377], ["Si", 0.6667, 0.3333, 0.377], ["Si", 0.8333, 0.6667, 0.377], ["Si", 0.8333, 0.1667, 0.377], ["C", 0.1667, 0.6667, 0.3633], ["C", 0.3333, 0.0, 0.3633], ["C", 0.1667, 0.1667, 0.3633], ["C", 0.3333, 0.5, 0.3633], ["C", 0.5, 0.8333, 0.3633], ["C", 0.5, 0.3333, 0.3633], ["C", 0.6667, 0.6667, 0.3633], ["C", 0.8333, 0.0, 0.3633], ["C", 0.6667, 0.1667, 0.3633], ["C", 0.8333, 0.5, 0.3633], ["C", 0.0, 0.8333, 0.3633], ["C", 0.0, 0.3333, 0.3633], ["H", 0.1667, 0.6667, 0.34], ["H", 0.3333, 0.0, 0.34], ["H", 0.1667, 0.1667, 0.34], ["H", 0.3333, 0.5, 0.34], ["H", 0.5, 0.8333, 0.34], ["H", 0.5, 0.3333, 0.34], ["H", 0.6667, 0.6667, 0.34], ["H", 0.8333, 0.0, 0.34], ["H", 0.6667, 0.1667, 0.34], ["H", 0.8333, 0.5, 0.34], ["H", 0.0, 0.8333, 0.34], ["H", 0.0, 0.3333, 0.34], ["Si", 0.993, 0.4956, 0.0004], ["Si", 0.1631, 0.8285, 0.9983], ["Si", 0.9968, 0.9962, 0.0004], ["Si", 0.1642, 0.3324, 0.9987], ["Si", 0.3248, 0.6643, 0.0], ["Si", 0.3282, 0.1656, 0.0004], ["Si", 0.4981, 0.5028, 0.001], ["Si", 0.6639, 0.8315, 0.9974], ["Si", 0.4997, 0.0022, 0.9993], ["Si", 0.6597, 0.3311, 0.0016], ["Si", 0.8315, 0.6617, 0.0001], ["Si", 0.8301, 0.1675, 0.999], ["C", 0.16, 0.6634, 0.0141], ["C", 0.33, 0.9986, 0.0121], ["C", 0.1629, 0.165, 0.0135], ["C", 0.3294, 0.4996, 0.0132], ["C", 0.497, 0.8322, 0.012], ["C", 0.4945, 0.3317, 0.0141], ["C", 0.6668, 0.6682, 0.0132], ["C", 0.8301, 0.9989, 0.0121], ["C", 0.664, 0.1669, 0.014], ["C", 0.8276, 0.4951, 0.0142], ["C", 0.998, 0.8307, 0.0131], ["C", 0.9983, 0.3318, 0.0129], ["Si", 0.1653, 0.666, 0.0548], ["Si", 0.3325, 0.9995, 0.0542], ["Si", 0.166, 0.1665, 0.0547], ["Si", 0.3321, 0.4998, 0.0545], ["Si", 0.4998, 0.8331, 0.054], ["Si", 0.4989, 0.3326, 0.0551], ["Si", 0.667, 0.6677, 0.0544], ["Si", 0.8324, 0.9995, 0.054], ["Si", 0.6664, 0.1668, 0.0549], ["Si", 0.8323, 0.4989, 0.0551], ["Si", 0.9998, 0.8327, 0.0544], ["Si", 0.0001, 0.3331, 0.0544], ["C", 0.1667, 0.5, 0.0683], ["C", 0.3333, 0.8333, 0.0683], ["C", 0.1667, 1.0, 0.0683], ["C", 0.3333, 0.3333, 0.0683], ["C", 0.5, 0.6667, 0.0683], ["C", 0.5, 0.1667, 0.0683], ["C", 0.6667, 0.5, 0.0683], ["C", 0.8333, 0.8333, 0.0683], ["C", 0.6667, 1.0, 0.0683], ["C", 0.8333, 0.3333, 0.0683], ["C", 0.0, 0.6667, 0.0683], ["C", 0.0, 0.1667, 0.0683], ["Si", 0.1667, 0.5, 0.1095], ["Si", 0.3333, 0.8333, 0.1095], ["Si", 0.1667, 1.0, 0.1095], ["Si", 0.3333, 0.3333, 0.1095], ["Si", 0.5, 0.6667, 0.1095], ["Si", 0.5, 0.1667, 0.1095], ["Si", 0.6667, 0.5, 0.1095], ["Si", 0.8333, 0.8333, 0.1095], ["Si", 0.6667, 1.0, 0.1095], ["Si", 0.8333, 0.3333, 0.1095], ["Si", 0.0, 0.6667, 0.1095], ["Si", 0.0, 0.1667, 0.1095], ["C", 0.1667, 0.6667, 0.1232], ["C", 0.3333, 0.0, 0.1232], ["C", 0.1667, 0.1667, 0.1232], ["C", 0.3333, 0.5, 0.1232], ["C", 0.5, 0.8333, 0.1232], ["C", 0.5, 0.3333, 0.1232], ["C", 0.6667, 0.6667, 0.1232], ["C", 0.8333, 0.0, 0.1232], ["C", 0.6667, 0.1667, 0.1232], ["C", 0.8333, 0.5, 0.1232], ["C", 0.0, 0.8333, 0.1232], ["C", 0.0, 0.3333, 0.1232], ["Si", 0.1667, 0.6667, 0.1643], ["Si", 0.3333, 0.0, 0.1643], ["Si", 0.1667, 0.1667, 0.1643], ["Si", 0.3333, 0.5, 0.1643], ["Si", 0.5, 0.8333, 0.1643], ["Si", 0.5, 0.3333, 0.1643], ["Si", 0.6667, 0.6667, 0.1643], ["Si", 0.8333, 0.0, 0.1643], ["Si", 0.6667, 0.1667, 0.1643], ["Si", 0.8333, 0.5, 0.1643], ["Si", 0.0, 0.8333, 0.1643], ["Si", 0.0, 0.3333, 0.1643], ["C", 1.0, 0.5, 0.1779], ["C", 0.1667, 0.8333, 0.1779], ["C", 0.0, 0.0, 0.1779], ["C", 0.1667, 0.3333, 0.1779], ["C", 0.3333, 0.6667, 0.1779], ["C", 0.3333, 0.1667, 0.1779], ["C", 0.5, 0.5, 0.1779], ["C", 0.6667, 0.8333, 0.1779], ["C", 0.5, 1.0, 0.1779], ["C", 0.6667, 0.3333, 0.1779], ["C", 0.8333, 0.6667, 0.1779], ["C", 0.8333, 0.1667, 0.1779], ["Si", 1.0, 0.5, 0.2191], ["Si", 0.1667, 0.8333, 0.2191], ["Si", 0.0, 0.0, 0.2191], ["Si", 0.1667, 0.3333, 0.2191], ["Si", 0.3333, 0.6667, 0.2191], ["Si", 0.3333, 0.1667, 0.2191], ["Si", 0.5, 0.5, 0.2191], ["Si", 0.6667, 0.8333, 0.2191], ["Si", 0.5, 1.0, 0.2191], ["Si", 0.6667, 0.3333, 0.2191], ["Si", 0.8333, 0.6667, 0.2191], ["Si", 0.8333, 0.1667, 0.2191], ["C", 0.1667, 0.6667, 0.2328], ["C", 0.3333, 0.0, 0.2328], ["C", 0.1667, 0.1667, 0.2328], ["C", 0.3333, 0.5, 0.2328], ["C", 0.5, 0.8333, 0.2328], ["C", 0.5, 0.3333, 0.2328], ["C", 0.6667, 0.6667, 0.2328], ["C", 0.8333, 0.0, 0.2328], ["C", 0.6667, 0.1667, 0.2328], ["C", 0.8333, 0.5, 0.2328], ["C", 0.0, 0.8333, 0.2328], ["C", 0.0, 0.3333, 0.2328], ["H", 0.1667, 0.6667, 0.256], ["H", 0.3333, 0.0, 0.256], ["H", 0.1667, 0.1667, 0.256], ["H", 0.3333, 0.5, 0.256], ["H", 0.5, 0.8333, 0.256], ["H", 0.5, 0.3333, 0.256], ["H", 0.6667, 0.6667, 0.256], ["H", 0.8333, 0.0, 0.256], ["H", 0.6667, 0.1667, 0.256], ["H", 0.8333, 0.5, 0.256], ["H", 0.0, 0.8333, 0.256], ["H", 0.0, 0.3333, 0.256], ["O", 0.8393, 0.1691, 0.6327], ["Nd", 0.1077, 0.1973, 0.7865], ["O", 0.8894, 0.377, 0.6804], ["Al", 0.5548, 0.8785, 0.655], ["O", 0.0315, 0.4057, 0.8783], ["O", 0.9828, 0.4994, 0.9644], ["Nd", 0.7642, 0.9127, 0.7209], ["Al", 0.5782, 0.53, 0.8971], ["O", 0.7078, 0.5251, 0.6736], ["Al", 0.5518, 0.4109, 0.6951], ["Nd", 0.5801, 0.9928, 0.8325], ["O", 0.6643, 0.8279, 0.9612], ["Al", 0.475, 0.7004, 0.8658], ["Al", 0.7883, 0.5845, 0.7394], ["O", 0.3016, 0.6627, 0.9646], ["O", 0.352, 0.6118, 0.784], ["O", 0.5587, 0.1716, 0.7889], ["Al", 0.8253, 0.5015, 0.9373], ["Nd", 0.1933, 0.9805, 0.7327], ["Al", 0.1822, 0.5595, 0.7702], ["O", 0.3406, 0.1707, 0.6331], ["O", 0.5154, 0.7784, 0.7349], ["O", 0.4083, 0.823, 0.8715], ["Al", 0.4867, 0.3476, 0.949], ["O", 0.2318, 0.9761, 0.8702], ["Al", 0.2072, 0.8481, 0.7922], ["O", 0.7239, 0.568, 0.9179], ["O", 0.3286, 0.9179, 0.763], ["O", 0.6645, 0.8239, 0.6334], ["Nd", 0.2353, 0.3991, 0.8989], ["O", 0.3234, 0.28, 0.8634], ["Al", 0.6749, 0.5569, 0.7991], ["O", 0.0461, 0.2283, 0.8334], ["Al", 0.9836, 0.0034, 0.6689], ["O", 0.839, 0.6475, 0.9649], ["O", 0.8329, 0.6523, 0.6301], ["O", 0.9026, 0.9086, 0.8204], ["O", 0.3039, 0.1894, 0.7609], ["O", 0.8184, 0.1766, 0.9641], ["O", 0.2991, 0.1341, 0.8187], ["O", 0.7517, 0.3235, 0.917], ["O", 0.4523, 0.7146, 0.6773], ["O", 0.1579, 0.0634, 0.686], ["O", 0.4972, 0.4104, 0.8074], ["O", 0.3419, 0.5294, 0.8539], ["Nd", 0.8383, 0.8109, 0.9301], ["Al", 0.8921, 0.8602, 0.7809], ["Al", 0.4229, 0.2251, 0.7908], ["O", 0.9051, 0.5144, 0.7303], ["Nd", 0.8149, 0.3278, 0.7682], ["O", 0.5008, 0.4967, 0.9661], ["Al", 0.2577, 0.8353, 0.8573], ["O", 0.642, 0.3275, 0.9638], ["Al", 0.3619, 0.5095, 0.6519], ["O", 0.3257, 0.1847, 0.963], ["O", 0.9956, 0.5244, 0.6313], ["O", 0.9895, 0.6213, 0.9179], ["O", 0.8262, 0.8288, 0.6787], ["O", 0.3871, 0.389, 0.6783], ["O", 0.3101, 0.6434, 0.6307], ["O", 0.689, 0.3365, 0.6313], ["Al", 0.1343, 0.649, 0.9457], ["Al", 0.1478, 0.157, 0.9477], ["O", 0.6103, 0.4911, 0.728], ["O", 0.0007, 0.0017, 0.6321], ["Al", 0.8207, 0.4747, 0.6517], ["O", 0.9238, 0.1111, 0.688], ["O", 0.1974, 0.5966, 0.7312], ["O", 0.5242, 0.5471, 0.6324], ["O", 0.052, 0.3714, 0.7706], ["Al", 0.0668, 0.5758, 0.8892], ["O", 0.5851, 0.9255, 0.7849], ["Al", 0.8361, 0.1908, 0.6695], ["O", 0.6495, 0.0385, 0.6801], ["Al", 0.5233, 0.741, 0.7731], ["O", 0.0997, 0.6512, 0.7927], ["O", 0.7803, 0.1657, 0.8603], ["O", 0.1632, 0.3158, 0.9629], ["Nd", 0.4714, 0.8213, 0.9295], ["O", 0.3219, 0.8873, 0.8223], ["O", 0.2223, 0.6291, 0.9125], ["Al", 0.9455, 0.305, 0.8465], ["O", 0.5179, 0.0216, 0.9638], ["O", 0.0801, 0.8972, 0.7804], ["O", 0.3701, 0.9131, 0.7063], ["O", 0.1084, 0.1516, 0.9109], ["O", 0.01, 0.9983, 0.9642], ["Al", 0.3664, 0.143, 0.8549], ["O", 0.6003, 0.5485, 0.8592], ["Al", 0.6762, 0.1695, 0.9442], ["Al", 0.7183, 0.6848, 0.653], ["O", 0.084, 0.6705, 0.8558], ["O", 0.6744, 0.7131, 0.7849], ["O", 0.4946, 0.9653, 0.6318], ["O", 0.8593, 0.8374, 0.8795], ["O", 0.157, 0.6473, 0.6818], ["O", 0.6282, 0.1227, 0.7355], ["O", 0.1635, 0.8123, 0.9629], ["Al", 0.531, 0.079, 0.7014], ["O", 0.9125, 0.0219, 0.7627], ["O", 0.7614, 0.5031, 0.775], ["O", 0.8982, 0.4019, 0.8216], ["O", 0.6209, 0.0538, 0.9127], ["O", 0.5198, 0.663, 0.9017], ["Al", 0.4297, 0.435, 0.842], ["O", 0.5361, 0.1679, 0.8631], ["O", 0.2079, 0.3632, 0.6338], ["O", 0.6251, 0.8027, 0.8438], ["O", 0.8238, 0.6352, 0.8252], ["O", 0.4429, 0.37, 0.914], ["O", 0.8701, 0.7753, 0.7423], ["Al", 0.0333, 0.521, 0.706], ["Al", 0.5171, 0.02, 0.765], ["Al", 0.3211, 0.1964, 0.669], ["O", 0.1725, 0.8233, 0.6312], ["Al", 0.9677, 0.5892, 0.8228], ["O", 0.4765, 0.2112, 0.6916], ["Al", 0.6784, 0.1955, 0.887], ["Al", 0.7747, 0.7648, 0.8451], ["Nd", 0.0532, 0.046, 0.861], ["Al", 0.3587, 0.737, 0.71], ["Al", 0.1666, 0.6708, 0.6449]]}, "definitions": "The barrier for holes is the channel's valence edge less the insulator's, and that for electrons is the insulator's conduction edge less the channel's. By our own rule, the glass's valence edge passes over one filled level for every 20 anions, which in oxides usually puts it 0.2 to 0.7 eV under the highest, and with nitrogen can put it further. Its conduction edge passes over up to as many empty levels that are spread over fewer than ten atoms.", "run_times": ["r²SCAN and HSE06 on the channel's crystal in our DFT code (8 atoms): 8 s on 16 vCPUs (Intel Xeon).", "melt, quench and vibrations of the glass with PET-MAD, 6 runs (115 atoms): 941 to 2,839 s each on 4 vCPUs (AMD EPYC, Intel Xeon).", "r²SCAN relaxation of the glass in our DFT code, 6 runs (115 atoms): 229 to 498 s each on 16 vCPUs (AMD EPYC, Intel Xeon).", "levels of the glass in our DFT code, once with HSE06 and twice with dielectric-dependent PBE0, 6 runs (115 atoms): 176 to 435 s each on 16 vCPUs (AMD EPYC, Intel Xeon).", "melt and quench of the insulator on the channel with PET-MAD, 10 runs (290 atoms): 1,314 to 1,888 s each on 16 vCPUs (AMD EPYC).", "r²SCAN relaxation of the stack in our DFT code, 10 runs (386 atoms): 191 to 521 s each on 16 vCPUs (AMD EPYC)."]}